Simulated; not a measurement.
{"formula": "Sr3Pd6Ga2", "space_group": "Im-3m", "property": "relaxed structure and formation energy", "method": {"name": "r²SCAN", "program": "dft", "known_error": "On alloys and other crystals with few anions or none in our tests, it missed measured formation enthalpies by 0.05 eV per atom and volumes by 1.5% on average. Its competing phases and elements may have used any of our builds. Put on one zero, their energies agreed within 0.13 meV per atom in nine of ten, but about one magnetic run in fifty ended in another state."}, "notes": ["A learned potential took the relaxation's first steps, and DFT finished it. No distortion of lower symmetry was looked for, except any that an order of spins or orbitals brings, so the crystal may be unstable against one.", "The hull is built from a list of measured and predicted phases of these elements, in the same method. Most of those were relaxed by a learned potential and then loosely by DFT, which in a few left the potential's cell as it was.", "In our tests the cohesive energies of 22 transition metals missed by 0.4 eV per atom on average, and a compound carries its elements' errors in proportion.", "The states at the Fermi level are averaged over about 0.1 eV.", "The formation energy is relative to fcc Sr (ferromagnetic in r²SCAN, unlike the real metal; the moments lower that metal by about 8 meV per Sr atom), fcc Pd (ferromagnetic in r²SCAN, unlike the real metal; the moments lower that metal by about 10 meV per Pd atom) and α-Ga.", "Our list of phases has no other structure of this formula, so none was compared."], "values": {"formation_energy_eV_per_atom": -0.7, "energy_above_hull_meV_per_atom": 36, "cohesive_energy_eV_per_atom": 3.94, "band_gap_eV": 0.0, "states_at_fermi_level_per_eV_per_atom": 0.41, "unenhanced_sommerfeld_coefficient_mJ_per_K2_per_mol_of_atoms": 0.97, "density_g_per_cm3": 7.51, "volume_Å3_per_atom": 20.91, "magnetic_order": "none", "dimensions_of_bonding": 3, "is_polar": false, "nearest_neighbours_Å": {"Pd–Ga": 2.61, "Sr–Pd": 3.12}, "neighbours": {"Sr": "8 Pd (4 at 3.12 and 4 at 3.14 Å) and 4 Ga at 3.47 Å", "Pd": "2 Ga at 2.61 Å, 4 Pd at 2.83 Å and 4 Sr (2 at 3.12 and 2 at 3.14 Å)", "Ga": "6 Pd at 2.61 Å and 6 Sr at 3.47 Å [icosahedron]"}, "shortest_distances_of_other_pairs_Å": {"Sr–Sr": 3.87}, "lowest_mixture_of_other_formulas": [{"formula": "SrPd3Ga2", "space_group": "P6/mmm", "share_of_atoms": 0.545, "formation_energy_eV_per_atom": -0.812, "structure_is_from": "OQMD"}, {"formula": "Sr2Pd3", "space_group": "Cmce", "share_of_atoms": 0.455, "formation_energy_eV_per_atom": -0.644, "structure_is_from": "OQMD"}], "energy_above_that_mixture_meV_per_atom": 36}, "structure": {"cell": {"a": 9.726}, "sites": [["Sr", "12e", 0.3011, 0, 0], ["Pd", "24h", 0, 0.32, 0.32], ["Ga", "8c", 0.25, 0.25, 0.25]], "relaxed_in": "r²SCAN", "before_relaxation": {"source": "a calculated one from the Alexandria database", "space_group": "Im-3m", "cell": {"a": 9.797}, "sites": [["Sr", "12e", 0.2991, 0, 0], ["Pd", "24h", 0, 0.3218, 0.3218], ["Ga", "8c", 0.25, 0.25, 0.25]]}}, "notes_on_the_results": {"notes": ["The relaxed crystal is itself among the listed phases, one from Alexandria.", "No lower state came from starting with parallel or opposed spins."]}, "run_times": {"relaxation_and_ground_state": ["The learned potential PET-MAD, first guess at the structure, which DFT may not use (22 atoms): 12 s on 4 vCPUs (AMD EPYC).", "r²SCAN single point, 4 runs (22 atoms): from 17 s (5×5×5 k-mesh, light settings) to 54 s (3×3×3 k-mesh, spin-polarised) on 4 vCPUs (Intel Xeon), summing to 2.1 min.", "r²SCAN single point, 9 runs (spin-polarised, light settings): from 9 s to 47 s (both of those: 22 atoms, 5×5×5 k-mesh) on 16 vCPUs, summing to 4.0 min.", "r²SCAN relaxation (22 atoms, 5×5×5 k-mesh, 5 steps): 8 s on 16 vCPUs (AMD EPYC).", "r²SCAN single point with band energies (22 atoms, 5×5×5 k-mesh, bands at 29 k-points): 9 s on 16 vCPUs (AMD EPYC).", "Together these used 77 vCPU-minutes."]}}